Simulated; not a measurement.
{"formula": "CuSnTeO6", "space_group": "C2/c", "property": "effective masses", "method": {"name": "r²SCAN without spin–orbit coupling or phonons, as the bare bands' conductivity masses, averaged over each edge's carriers at 300 K", "program": "The DFT code and BoltzTraP2 26.3.1"}, "notes": ["A carrier's mass is the harmonic mean over directions.", "The distance to the next band is the least at one k-point, among the states within 0.1 eV of the edge.", "The masses are averaged over magnetic domains.", "The moments are held in their order, which a real crystal may have lost at 300 K. Another order, even of nearly the same energy, can halve or double a heavy mass.", "The magnetic cell is 4 times as large as the crystal's primitive cell. That folds the bands, so the next band can be the same one, brought from another wavevector.", "The remaining notes are on the crystal's structure and ground state.", "r²SCAN can choose the wrong magnetic order, or give one to a crystal that really has none."], "caution": "Some of these results are doubtful; see the notes after them.", "structure": {"cell": {"a": 5.086, "b": 9.291, "c": 9.004, "beta": 90.58}, "sites": [["Cu", "4a", 0, 0, 0], ["Sn", "4e", 0, 0.3067, 0.25], ["Te", "4e", 0, 0.6348, 0.25], ["O", "8f", 0.1587, 0.4816, 0.3661], ["O", "8f", 0.1665, 0.2183, 0.8652], ["O", "8f", 0.1846, 0.1426, 0.3735]], "relaxed_in": "r²SCAN", "starting_structure": "a calculated one from the Alexandria database"}, "values": {"electron_mass_mₑ": 24, "electron_masses_by_direction_mₑ": {"at 28° from [10−1]": 15, "at 3° from [101]": 30, "along b": 39}, "electron_density_of_states_mass_mₑ": 13, "effective_density_of_conduction_states_at_300_K_per_cm3": 1.1e+21, "distance_to_the_next_conduction_band_of_its_spin_eV": 0.0, "hole_mass_mₑ": 7.6, "hole_masses_by_direction_mₑ": {"along b": 6.4, "at 9° from [101]": 6.8, "at 22° from [10−1]": 11}, "hole_density_of_states_mass_mₑ": 6.6, "effective_density_of_valence_states_at_300_K_per_cm3": 4.3e+20, "distance_to_the_next_valence_band_of_its_spin_eV": 0.0}, "ground_state": {"method": "r²SCAN", "program": "dft", "energy_above_hull_meV_per_atom": 82, "magnetic_order": "antiferromagnetic"}, "notes_on_the_results": {"notes": ["The gap of these bands, 1.25 eV, is well under HSE06's, 3.35, but HSE06 can overstate the gaps of such compounds, so either may be the nearer.", "The remaining notes are on the crystal's structure and ground state.", "The crystal's relaxation began in space group P-31c with 18 atoms in the primitive cell, and didn't keep that symmetry.", "Against the structure on which the magnetic orders were first compared, the lowest one's relaxation strains the crystal by up to 2.9% and shifts atoms by up to 0.36 Å.", "Without a U, the gap in r²SCAN of a compound with moments on an open d shell can be several times too narrow."], "on_the_method": {"known_error": "We have no test on magnets or on bands as narrow as its electrons' and holes', whose masses depend strongly on the functional, and whose real carriers often hop as small polarons."}}, "run_times": {"this_property": ["r²SCAN single point with band energies, 11 runs (72 atoms, 56 k-points, spin-polarised): from 63 s (bands at 2 k-points) to 4.8 min (bands at 108 k-points) on 16 vCPUs (AMD EPYC), summing to 41 min.", "BoltzTraP2, band interpolation and Boltzmann transport (72 atoms, 28 bands, 279 irreducible k-points): 6 s on 4 vCPUs (Intel Xeon).", "Together these used 11 vCPU-hours."]}}